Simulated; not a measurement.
{"step": "AlHCl2* → AlCl2* + H*", "face": "IrAl(110)", "about": "Part of a network of reactions for the thermal atomic layer deposition of IrAl on itself. The slab was cut from the crystal at rev-vdW-DF2's lattice (a = 3.006 Å), and is 6.5 Å thick, with its lowest 50% of atoms held and Al and Ir outermost. In rev-vdW-DF2 it had the lowest surface energy, by only 1 to 3%, of 8 endings of 5 low-index faces that aren't polar, each in its smallest cell, at chemical potentials midway between those of the film's equilibria with its two neighbouring solids. In rev-vdW-DF2's tests of this slab with Cl, CO and an adatom, a finer k-mesh than the energies' moved an energy of adsorption by up to 0.04 eV (2.2%), a wider cell (where the site was the same) by 0.02 eV (1.0%), and more held layers by 0.08 eV (4.1%), where the percentages are of those energies' mean size.", "method": "Plane-wave PAW DFT in our DFT code. rev-vdW-DF2 made the structures and vibrations, from starts that learned potentials proposed, and r²SCAN+rVV10, optB88-vdW and RPBE are single points on those structures. optB88-vdW is close kin to rev-vdW-DF2, so their agreement shows little, and RPBE has no dispersion, so it binds large fragments too weakly. A star marks what is adsorbed. Each fragment is alone in its cell on a clean face, where a film that grows is crowded and rough. Energies are electronic, with no zero-point energy unless they say so. The slab is Al32Ir32, with its lowest 32 atoms held, in a cell of 1.02 nm² by 22.5 Å, with a dipole correction. Its k-mesh is 2×2 shifted for structures and 3×3 for energies, which are extrapolated from a Gaussian smearing of 0.2 eV. Each energy had a search for lower electronic states. rev-vdW-DF2's also tested for a magnet, and the other methods have spin only where it found one. Wavenumbers are with the slab held still, so by the reduced mass the stretch of a bond to one of its atoms is too low, by up to about half where that atom is much the lighter. Reactants and products are each at their lowest found, and apart, from runs that aren't among those timed here. Free molecules and solids were relaxed in rev-vdW-DF2 too, in cells and meshes of their own, and each method has one cutoff for them and the slab. Atoms count as bonded within 1.22 times the sum of their covalent radii plus 0.1 Å, and hollows of different stacking aren't told apart.", "search": "The learned potential PET-MAD began 18 scans and 40 guesses with the bonds half made, and refined the lowest, which it also tried at 24 other places. Another learned potential climbed from 32 copies of the lowest tops. DFT tried 4 of the lowest paths, and a lower one may exist. Moves between sites and conformers are taken to be faster than the step. One calculator jumped between all these structures, which is the likely cause of any warning on its trajectory's energy.", "known_errors": ["Against 15 barriers of small molecules on Ru, Rh, Ir and NiAl, derived from measurements (three are those of functionals that match molecular beams, one of them RPBE), the mean absolute error was 0.41 eV (46% of the mean size) in rev-vdW-DF2, 0.50 (55%) in r²SCAN+rVV10, 0.35 (39%) in optB88-vdW and 0.16 (18%) in RPBE. On average rev-vdW-DF2 put the 7 from the gas 0.56 eV (77%) too low, the 5 splittings on the surface 0.29 eV (31%) too low and the 3 recombinations 0.28 eV (22%) too high. In rev-vdW-DF2, 29 differences between them of over 0.2 eV (0.87 on average) were 58% off, and 86% had the right sign. So rev-vdW-DF2 missed our pass mark (0.2 eV and 25%, with differences under 50% off and 85% right in sign). RPBE met it. Trends between faces are barely tested. No measured case had a halogen, a precursor or a large ligand, or was on Mo or a silicide.", "In all 26 whole reactions that were checked against tabulated enthalpies (of metal halides, carbonyls and RuO₄), all four methods put the way from the gaseous precursor to the film too far uphill, by a mean 1.6 to 1.9 eV a molecule (47% to 57% of the mean size). Their spread doesn't show this error, and how it's shared among the steps is unknown.", "A random 162 steps were searched again on PET-MAD alone, about three times as hard and from another seed. In rev-vdW-DF2 its top was over 0.1 eV lower (about 14% of a typical barrier) in 24, and that much higher in 11. Only 10 of the lower ones were converged saddles that lead to the products, and those were at most 0.5 eV lower.", "As a test of the program alone, VASP made r²SCAN+rVV10 single points on the same structures for 1099 steps of smaller fragments without spin. Its barriers differed from our DFT code's by a mean 0.004 eV (0.6% of their mean size), and by at most 0.03."], "outcome": "The top is a saddle that was converged on DFT's forces, with a negative curvature along its mode. DFT relaxations from its two sides gave the structures before and after it. Those could stop at 0.05 eV/Å, so either may be a shelf and no true minimum. The Al–H distance is already 2.09 Å in the minimum before this saddle, as such a bond is stretched in the reactant too.", "top_above_the_reactants_eV": {"rev-vdW-DF2": 0.19, "r²SCAN+rVV10": 0.21, "optB88-vdW": 0.21, "RPBE": 0.19, "range": "0.02 eV, 10% of their mean size (0.02 eV without RPBE)"}, "top_above_the_free_molecule_eV": {"rev-vdW-DF2": -2.86, "r²SCAN+rVV10": -3.23, "optB88-vdW": -2.76, "RPBE": -2.13, "range": "1.10 eV, 40% of their mean size (0.47 eV without RPBE)", "signs": "agree"}, "reaction_energy_eV": {"rev-vdW-DF2": 0.02, "r²SCAN+rVV10": 0.07, "optB88-vdW": 0.01, "RPBE": 0.02, "range": "0.06 eV, of values near zero (0.06 eV without RPBE)", "signs": "too near zero to tell"}, "rates": {"about": "By transition-state theory, at kT/h over the highest in free energy of the top and the two sides, with no tunnelling, diffusion or count of equivalent paths. Where two fragments meet, a constant is per site, and is to be multiplied by both coverages. The adsorbate's atoms vibrate harmonically on a rigid slab, with imaginary modes and those under 50 cm⁻¹ raised to that, which understates the entropy of what is loosely bound.", "°C": [200, 300, 400], "forward": {"rev-vdW-DF2_zero_point_change_to_the_top_eV": -0.07, "rev-vdW-DF2_prefactor_over_the_top_at_300_°C_per_s": "1.1e+13", "log10_rate_constant_per_s": {"rev-vdW-DF2": [11.8, 12.0, 12.2], "r²SCAN+rVV10": [11.5, 11.8, 12.0], "optB88-vdW": [11.5, 11.8, 12.1], "RPBE": [11.8, 12.1, 12.2], "range": [0.3, 0.3, 0.2], "range_without_RPBE": [0.3, 0.2, 0.2]}}, "backward": {"rev-vdW-DF2_zero_point_change_to_the_top_eV": -0.05, "rev-vdW-DF2_prefactor_over_the_top_at_300_°C_per_s": "3.8e+12", "log10_rate_constant_per_s": {"rev-vdW-DF2": [11.3, 11.6, 11.7], "r²SCAN+rVV10": [11.6, 11.8, 11.9], "optB88-vdW": [11.0, 11.3, 11.5], "RPBE": [11.4, 11.6, 11.8], "range": [0.6, 0.5, 0.4], "range_without_RPBE": [0.6, 0.5, 0.4]}}, "from_the_gas": {"about": "Of an ideal gas that is trapped at every collision, and then either leaves or takes this step, on 15 sites a nm².", "collisions_per_site_and_s_at_10_Pa": [8100.0, 7400.0, 6800.0], "log10_chance_per_collision": {"rev-vdW-DF2": [0.0, 0.0, 0.0], "r²SCAN+rVV10": [0.0, 0.0, 0.0], "optB88-vdW": [0.0, 0.0, 0.0], "RPBE": [0.0, 0.0, 0.0], "range": [0.0, 0.0, 0.0], "range_without_RPBE": [0.0, 0.0, 0.0]}}}, "in_rev-vdW-DF2": {"apart": {"AlHCl2*": "Al to 2 Al and 2 Ir; Cl to 1 Al; H to 1 Ir", "AlCl2*": "Al to 2 Al and 2 Ir; Cl to 1 Al", "H*": "H to 1 Ir"}, "along_the_path": {"before": {"eV_against_the_top_on_the_structures_mesh": -0.22, "parting_Al1–H4_Å": 2.09, "bonded": "Al to 2 Al and 2 Ir; Cl to 1 Al; H to 1 Ir"}, "top": {"eV_against_the_top_on_the_structures_mesh": 0.0, "parting_Al1–H4_Å": 3.07, "bonded": "Al to 2 Al and 2 Ir; Cl to 1 Al; H to 1 Ir"}, "after": {"eV_against_the_top_on_the_structures_mesh": 0.0, "parting_Al1–H4_Å": 3.16, "bonded": "Al to 2 Al and 2 Ir; Cl to 1 Al; H to 2 Ir"}}, "at_the_top": {"bonds_to_the_slab_Å": {"Al1–Ir(s)": [2.5, 2.57], "Al1–Al(s)": [2.83, 2.94], "Cl3–Al(s)": [2.56], "H4–Ir(s)": [1.74]}, "own_bonds_Å": {"Al1–Cl2": 2.12, "Al1–Cl3": 2.23}, "bader_charge_e": 0.33, "bader_charges_e": {"Al1": 2.15, "Cl2": -0.81, "Cl3": -0.84, "H4": -0.17}, "work_function_eV": {"clean": 5.22, "with_it": 5.64}, "d_band_centre_of_the_bonded_atoms_when_clean_eV": -1.69, "largest_move_of_a_slab_atom_Å": 0.19, "wavenumbers_cm-1": "144i 45 53 77 120 139 164 219 291 397 525 1459", "structure_Å": "Al1 0.00 0.00 1.90; Cl2 1.21 -0.81 3.45; Cl3 -1.64 1.27 2.71; H4 1.50 2.52 1.00; Al(s) -1.78 1.35 0.16; Al(s) 1.83 -1.21 -0.05; Ir(s) -0.81 -1.14 -0.17; Ir(s) 0.94 1.30 -0.11"}}, "notes": ["No barrier was sought between the gas and its adsorbed state."], "doubts": ["Some of these results are doubtful; see the notes after them."], "notes_on_the_results": {"doubts": ["AlHCl2* is 1.05 eV higher in rev-vdW-DF2 in the lowest pose found with no bond past the usual limit."]}, "run_times": ["a search for a fragment's poses with the learned potential PET-MAD (68 atoms): 320 s on 16 vCPUs (AMD EPYC).", "a search for a step's saddles with the learned potential PET-MAD (68 atoms): 765 s on 16 vCPUs (AMD EPYC).", "rev-vdW-DF2 search for a saddle and its ends in our DFT code, with the learned potential PET-MAD choosing the steps, 6 runs (68 atoms): 98 to 1,015 s each on 16 vCPUs (AMD EPYC, Intel Xeon).", "rev-vdW-DF2 relaxation of a slab in our DFT code (64 atoms): 18 s on 16 vCPUs (AMD EPYC).", "rev-vdW-DF2 single point on a slab in our DFT code, with a search for lower electronic states, 3 runs (64 to 68 atoms): 18 to 351 s each on 16 vCPUs (AMD EPYC, Intel Xeon).", "r²SCAN+rVV10 single point on a slab in our DFT code, with a search for lower electronic states, 2 runs (64 to 68 atoms): 67 to 79 s each on 16 vCPUs (AMD EPYC).", "optB88-vdW single point on a slab in our DFT code, with a search for lower electronic states, 2 runs (64 to 68 atoms): 24 to 37 s each on 16 vCPUs (AMD EPYC, Intel Xeon).", "RPBE single point on a slab in our DFT code, with a search for lower electronic states, 2 runs (64 to 68 atoms): 18 to 21 s each on 16 vCPUs (AMD EPYC).", "searches for saddles and their ends with a learned potential, and not DFT (68 atoms): 5 s on one shared H100.", "rev-vdW-DF2 force constants of an adsorbate by finite differences in our DFT code (68 atoms): 726 s on 16 vCPUs (Intel Xeon)."]}